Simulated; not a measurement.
{"formula": "Ti6AgSb2", "space_group": "P-62m", "property": "relaxed structure and formation energy", "method": {"name": "r²SCAN", "program": "dft", "known_error": "On compounds other than oxides and halides in our tests, it missed measured formation enthalpies by 0.06 eV per atom and volumes by 1.6% on average. Its competing phases and elements may have used any of our builds. Put on one zero, their energies agreed within 0.13 meV per atom in nine of ten, but about one magnetic run in fifty ended in another state."}, "notes": ["A learned potential took the relaxation's first steps, and DFT finished it. No distortion of lower symmetry was looked for, except any that an order of spins or orbitals brings, so the crystal may be unstable against one.", "The values with spin–orbit coupling rest on a further run, with no atom moved and the spins started along c. All the others leave it out.", "The hull is built from a list of measured and predicted phases of these elements, in the same method. Most of those were relaxed by a learned potential and then loosely by DFT, which in a few left the potential's cell as it was.", "In our tests the cohesive energies of 22 transition metals missed by 0.4 eV per atom on average, and a compound carries its elements' errors in proportion.", "The states at the Fermi level are averaged over about 0.1 eV.", "A label such as Ti1 counts that element's sites, in the structure's order.", "The formation energy is relative to ω-Ti (lower in r²SCAN than its usual form), fcc Ag and rhombohedral Sb.", "Our list of phases has no other structure of this formula, so none was compared."], "caution": "Some of these results are doubtful; see the notes after them.", "structure": {"cell": {"a": 7.331, "c": 3.552}, "sites": [["Ti", "3f", 0.4041, 0, 0], ["Ti", "3g", 0.7434, 0, 0.5], ["Ag", "1a", 0, 0, 0], ["Sb", "2d", "1/3", "2/3", 0.5]], "relaxed_in": "r²SCAN", "before_relaxation": {"source": "a guess, made by putting other elements into a known structure and scaling its cell", "space_group": "P-62m", "cell": {"a": 7.306, "c": 3.551}, "sites": [["Ti", "3f", 0.3948, 0, 0], ["Ti", "3g", 0.7628, 0, 0.5], ["Ag", "1a", 0, 0, 0], ["Sb", "2d", "1/3", "2/3", 0.5]]}}, "values": {"formation_energy_eV_per_atom": -0.276, "energy_above_hull_meV_per_atom": 118, "cohesive_energy_eV_per_atom": 4.28, "band_gap_eV": 0.0, "states_at_fermi_level_per_eV_per_atom": 0.76, "unenhanced_sommerfeld_coefficient_mJ_per_K2_per_mol_of_atoms": 1.8, "density_g_per_cm3": 6.41, "volume_Å3_per_atom": 18.37, "magnetic_order": "antiferromagnetic", "kind_of_order_is_decided_in_this_method": false, "net_moment_μB_per_formula_unit": 0.0, "formation_energy_with_spin_orbit_eV_per_atom": -0.276, "band_gap_with_spin_orbit_eV": 0.0, "dimensions_of_bonding": 3, "is_polar": false, "nearest_neighbours_Å": {"Ti–Ag": 2.59, "Ti–Sb": 2.77}, "neighbours": {"Ti1": "4 Sb at 2.85 Å, 1 Ag at 2.96 Å and 6 Ti (2 at 3.06 and 4 at 3.15 Å)", "Ti2": "2 Ag at 2.59 Å, 2 Sb at 2.77 Å and 8 Ti (2 at 3.06, 4 at 3.15 and 2 at 3.26 Å)", "Ag": "9 Ti (6 at 2.59 and 3 at 2.96 Å)", "Sb": "9 Ti (3 at 2.77 and 6 at 2.85 Å)"}, "shortest_distances_of_other_pairs_Å": {"Ag–Ag": 3.55, "Sb–Sb": 3.55}, "lowest_mixture_of_other_formulas": [{"formula": "Ti3Sb", "space_group": "Pm-3n", "share_of_atoms": 0.889, "formation_energy_eV_per_atom": -0.444, "structure_is_from": "the Materials Project"}, {"formula": "Ag", "share_of_atoms": 0.111}], "energy_above_that_mixture_meV_per_atom": 118}, "notes_on_the_results": {"notes": ["The magnetic order is undecided, since the lowest states are too close to rank with confidence. DFT often gives a metal weak moments that the real one lacks, so this one's may not be real.", "Its states at the Fermi level have no value with spin–orbit coupling, since the ground state and the further runs with it and without it don't all have the same net moment, which may or may not be the coupling's doing."]}, "run_times": {"relaxation_and_ground_state": ["The learned potential PET-MAD, first guess at the structure, which DFT may not use (9 atoms): 20 s on 4 vCPUs (AMD EPYC).", "r²SCAN single point, 12 runs (9 atoms): from 20 s (250 k-points, light settings) to 81 s (250 k-points, spin-polarised, light settings) on 4 vCPUs (Intel Xeon), summing to 11 min.", "r²SCAN single point, 5 runs (spin-polarised): from 21 s (18 atoms, 5×5×5 k-mesh, light settings) to 1.9 min (18 atoms, 180 k-points, light settings) on 16 vCPUs (Intel Xeon), summing to 4.5 min.", "r²SCAN relaxation, 2 runs (9 atoms, 250 k-points, spin-polarised, 7 steps): 35 to 44 s each on 16 vCPUs (Intel Xeon).", "r²SCAN single point with band energies (18 atoms, 7×7×7 k-mesh, bands at 84 k-points, spin-polarised): 1.8 min on 16 vCPUs (Intel Xeon).", "r²SCAN single point with density of states (18 atoms, 4×4×4 k-mesh, 8×8×8 k-mesh for the density of states, spin-polarised): 88 s on 16 vCPUs (Intel Xeon).", "r²SCAN+SOC single point with density of states (18 atoms, 4×4×4 k-mesh, 8×8×8 k-mesh for the density of states): 2.8 min on 16 vCPUs (Intel Xeon).", "Together these used 3.9 vCPU-hours."]}}